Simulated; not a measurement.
{"formula": "AuGa2", "space_group": "Fm-3m", "property": "the elastic constants, and the bulk, shear and Young's moduli", "method": {"name": "small strains, starting from the crystal as relaxed in RPBE", "program": "our DFT code", "run_in": "RPBE", "as_run": ["Our DFT code strained the relaxed crystal, in RPBE."], "in_general": "The cell is strained slightly along each independent direction, its atoms are relaxed, and the elastic constants are read from the stresses, in the ground state's own method and magnetic order. The moduli are Hill's means for a dense polycrystal at 0 K. They say how a perfect crystal gives at first, and nothing of when it yields or breaks. Our DFT code, VASP or ABINIT gives the forces and stresses, and our own scripts fit the constants to them. Outside our DFT code they also relax the atoms, and they correct VASP's stress for its cutoff."}, "notes": ["Our DFT code strained the relaxed crystal, in RPBE."], "values": {"bulk_modulus_in_GPa": 60, "shear_modulus_in_GPa": 17, "Young's_modulus_in_GPa": 46}, "structure": {"cell": {"a": 6.281}, "sites": [["Au", "4a", 0, 0, 0], ["Ga", "8c", 0.25, 0.25, 0.25]], "relaxed_in": "RPBE", "starting_structure": "a measured one from the Crystallography Open Database"}, "notes_on_the_results": {"notes": ["Elastic constants in GPa (atoms relaxed under strains of about 2%): C₁₁ = 73.8, C₁₂ = 52.4, C₄₄ = 22.2.", "A polycrystal, by Hill's mean: bulk modulus 59.6 GPa, shear modulus 16.6 GPa, Young's modulus 45.5 GPa, Poisson's ratio 0.37."]}, "run_times": {"this_calculation": ["Our DFT code, RPBE relaxation in a fixed cell for the elastic constants, 2 runs (3 atoms, 17×17×17 k-mesh, 3 steps): 17 to 20 s each on 16 vCPUs."]}}